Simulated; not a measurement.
{"formula": "Pb3Ga3SbSi2O14", "space_group": "P321", "property": "large polarons", "method": {"name": "r²SCAN, by Fröhlich's model and Feynman's solution of it, from the band masses, the Born charges and the vibrations at Γ", "program": "dft", "known_error": "In our tests on six simple semiconductors and halides, the electrons' coupling lay within 20% of the value that follows from measurements in five (listed by Devreese, arXiv:cond-mat/0004497) and was half of it in CuCl (whose measured phonon we took from memory), and holes, edges of d or f bands and compounds of Pb, Bi or Po weren't tested."}, "notes": ["The values leave out spin–orbit coupling.", "The remaining notes are on the crystal's structure and ground state.", "The gap in r²SCAN is typically 20 to 30% too narrow, by our tests.", "With spin–orbit coupling a gap in r²SCAN is usually too narrow, so it needn't be nearer the real one than the gap without."], "caution": "Some of these results are doubtful; see the notes after them.", "values": {"electron_frohlich_coupling": null, "electron_polaron_binding_meV": null, "electron_polaron_mass_m_e": null, "hole_frohlich_coupling": null, "hole_polaron_binding_meV": null, "hole_polaron_mass_m_e": null, "mean_longitudinal_polar_phonon_meV": null}, "structure": {"cell": {"a": 8.362, "c": 5.095}, "sites": [["Pb", "3e", 0.4248, 0, 0], ["Ga", "3f", 0.7469, 0, 0.5], ["Sb", "1a", 0, 0, 0], ["Si", "2d", "1/3", "2/3", 0.4724], ["O", "2d", "1/3", "2/3", 0.7867], ["O", "6g", 0.0938, 0.2198, 0.7706], ["O", "6g", 0.173, 0.7013, 0.3426]], "relaxed_in": "r²SCAN", "starting_structure": "a calculated one from the Materials Cloud three-dimensional crystals database, as copied in the data set Massive Atomic Diversity"}, "ground_state": {"method": "r²SCAN", "program": "dft", "energy_above_hull_meV_per_atom": 0, "magnetic_order": "none"}, "notes_on_the_results": {"notes": ["A vibration at Γ is too near zero to tell whether the crystal would distort. It lies at 13i cm⁻¹, and its kinetic energy is 77% Pb and 15% O. The model can't be solved with that vibration. ε∞, which doesn't depend on the vibrations, is 3.93."]}, "run_times": {"this_property": ["r²SCAN DFPT Γ-point phonons, permittivity and Born charges with their ground state (23 atoms, 36 k-points, further k-points of its own for the field's response): 59 s on 16 vCPUs (AMD EPYC).", "r²SCAN single point with band energies, 2 runs (23 atoms, 36 k-points): 17 s (bands at 56 k-points) and 17 s (bands at 70 k-points) on 16 vCPUs (AMD EPYC).", "Together these used 25 vCPU-minutes."]}}